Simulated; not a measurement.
{"material": "amorphous Al₇₆Si₁₉Zr₅ oxide", "family": "silicate glasses and oxynitrides", "design": {"base": "Al", "second": "Si", "second_percent": 19, "third": "Zr", "third_percent": 5, "fourth": null, "fourth_percent": 0, "nitrogen": 0}, "nominal_atomic_percent": {"Al": 29.01, "O": 61.83, "Si": 7.25, "Zr": 1.91}, "method": "The learned potential PET-MAD-S 1.6 cooled 6 melts of about 99 atoms (starting temperature 3200 to 3600 K) at 70 to 80 K/ps, with its pressure corrected to DFT's, to 45% of their starting temperature, and then to 300 K in a few ps. r²SCAN+rVV10 then relaxed each glass's atoms and volume at 0 K. Springs kept the hot anions from pairing. So fast a quench leaves more disorder than a real glass has, and the composition may really crystallise or unmix. VASP then calculated the cells in r²SCAN+rVV10 at one k-point, without spin. A cell counts as relaxed if no force is over 0.15 eV/Å. A learned potential proposes how the ions follow a strain or a field, and directions in which it slides are pinned. That can leave one cell's modulus a fifth too high. The moduli are Voigt's averages, an upper bound. Neighbours are counted within 1.32 times the cation's usual distance to its three nearest anions, and their means are over the cations. The mean bond length averages each kind of bond's median. The formation energy is from the elements' crystals and molecules, whose runs had their own cutoff and k-meshes, with no correction. The electrons' responses are plain r²SCAN's. The spectrum is of independent electrons on a finer mesh, with the empty bands raised by HSE06's shift. Tauc's line is fitted where α is 30,000 to 200,000 per cm, and no gap is given where it ends well below the cells' lowest transitions. The index is at 633 nm, from ε∞ in a finite field, with that spectrum's dispersion.", "check_against_measurements": {"summary": "Against measurements on dense films and bulk glasses of oxides and oxynitrides, this method's mean error, and its root-mean-square error in a change, were: density 1% low and 5% (45 cases); Young's modulus 18% low and 21% (29 cases); index 1% high and 3% (34 cases); dielectric constant κ 3% low and 37% (76 cases); Tauc gap 13% low and 23% (31 cases, and 1 with no value). Over amorphous materials of all sorts, they were 1% high and 2% for 50 bond lengths, and 1% high and 13% for 53 coordination numbers. No formation energy or thermal conductivity was compared.", "properties": {"density": {"bar": "met", "least_change_taken_as_resolved": "12%"}, "Young's modulus": {"bar": "missed, with an error in a change of 21% (23% among films), against a bar of 11% and 64% for predicting no change", "least_change_taken_as_resolved": "26%"}, "refractive index": {"bar": "missed, with an error in a change of 4.1% among films, against a bar of 3.5% and 19% for predicting no change", "least_change_taken_as_resolved": "7%"}, "dielectric constant κ": {"bar": "missed, with an error in a change of 37% (45% among films), against a bar of 15% and 90% for predicting no change", "least_change_taken_as_resolved": "45%"}, "Tauc gap": {"bar": "missed, with an error in a change of 23%, against a bar of 9% and 39% for predicting no change", "least_change_taken_as_resolved": "26%"}, "mean bond length": {"bar": "missed, with an error in a change of 2.7% among films, against a bar of 2% and 22% for predicting no change", "least_change_taken_as_resolved": "4%"}, "mean coordination number": {"bar": "missed, with an error in a change of 13% (15% among films), against a bar of 10% and 69% for predicting no change", "least_change_taken_as_resolved": "17%"}}}, "density_g_per_cm3": {"mean": 3.227, "standard_error": 0.047, "cells": 6}, "youngs_modulus_gpa": {"mean": 145.491, "standard_error": 11.23, "cells": 6}, "refractive_index": {"mean": 1.684, "standard_error": 0.009, "cells": 4}, "static_dielectric_constant": {"mean": 8.377, "standard_error": 0.293, "cells": 4}, "tauc_gap_ev": {"mean": 5.533, "standard_error": 0.134, "cells": 4}, "mean_coordination": {"mean": 4.646, "standard_error": 0.078, "cells": 6}, "mean_bond_length_angstrom": {"mean": 1.812, "standard_error": 0.008, "cells": 6}, "formation_energy_ev_per_atom": {"mean": -3.177, "standard_error": 0.004, "cells": 6}, "reuss_lower_bound_on_youngs_modulus_gpa": 131.042, "neighbours": {"Al": {"O": {"number": 4.68, "median_distance_angstrom": 1.821}}, "O": {"Al": {"number": 2.199, "median_distance_angstrom": 1.821}, "Si": {"number": 0.478, "median_distance_angstrom": 1.632}, "Zr": {"number": 0.191, "median_distance_angstrom": 2.157}}, "Si": {"O": {"number": 4.07, "median_distance_angstrom": 1.632}}, "Zr": {"O": {"number": 6.364, "median_distance_angstrom": 2.157}}}, "spectrum": {"note": "Near and below the gap it includes the defect states that so fast a quench leaves.", "photon_energy_ev": [4.5, 5.0, 5.5, 6.0, 6.5, 7.0, 7.5, 8.0, 8.5], "epsilon_2": [0.0, 0.001, 0.008, 0.038, 0.184, 0.467, 0.66, 0.917, 1.132]}, "notes_on_the_results": {"remarks": ["HSE06's highest filled and lowest empty levels at Γ, which may be a defect's, lie 5.03, 5.51, 5.90, 5.67 eV apart in the cells. It puts the six levels on each side of the gap 1.23 eV further apart, on average, than r²SCAN does.", "Tauc's line is fitted to the cells' mean r²SCAN spectrum of independent electrons, raised by that much, where α is 30,000 to 200,000 cm⁻¹. α first reaches 10,000 cm⁻¹ at 6.20 eV and 100,000 cm⁻¹ at 7.20 eV.", "The cells' own indices are 1.699, 1.685, 1.693, 1.658, and those cells' mean density is 3.230 g/cm³."]}, "run_times": ["melt and quench on the learned potential PET-MAD-S 1.6 (with VASP's single points, to correct its pressure), 6 runs (97 to 102 atoms): 4,416 to 7,203 s each on 4 vCPUs (AMD EPYC, Intel Xeon).", "r²SCAN+rVV10 relaxation in VASP, 6 runs (97 to 102 atoms): 290 to 668 s each on 16 vCPUs (AMD EPYC).", "r²SCAN response to a field in VASP, 4 runs (97 to 102 atoms): 441 to 1,284 s each on 16 vCPUs (AMD EPYC, Intel Xeon).", "r²SCAN+rVV10 force constants in VASP, 4 runs (97 to 102 atoms): 243 to 877 s each on 16 vCPUs (AMD EPYC, Intel Xeon).", "r²SCAN+rVV10 elastic constants in VASP, 6 runs (97 to 102 atoms): 674 to 916 s each on 16 vCPUs (AMD EPYC, Intel Xeon).", "HSE06 levels in VASP, 4 runs (97 to 102 atoms): 68 to 135 s each on 16 vCPUs (AMD EPYC, Intel Xeon).", "r²SCAN optical spectrum in VASP, 4 runs (97 to 102 atoms): 225 to 806 s each on 16 vCPUs (AMD EPYC, Intel Xeon)."]}